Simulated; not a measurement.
{"formula": "CaTa2Ru3", "space_group": "P4/mmm", "property": "optical response and colour of a metal", "method": {"name": "r²SCAN", "program": "dft", "known_error": "In our tests on 21 metals, its reflectance near 633 nm missed the measured one by 4 percentage points in the median, but by 19 to 28 in copper, TiN and AuAl₂, and in an earlier test by 38 in VN."}, "notes": ["The spectrum is that of independent particles, without local fields or spin–orbit coupling. The free electrons' damping isn't calculated, but taken as 0.1 eV. The transitions between bands are smeared by 0.1 eV, and their lifetimes, which would smooth peaks and dips, are left out.", "A reflectance is a flat surface's at normal incidence, and the colour is that of its mirror reflection in daylight. They and ε are means over polarisations. The film is free-standing and has that mean ε, and the sunlight is AM1.5G. The sphere is far smaller than the wavelength, and a value for a range is a mean over photon energy. The dip is the lowest clear local minimum from 390 to 750 nm, and its place is only rough.", "The lowest plasmon is taken as the first energy at which ε₁ rises through zero with an ε₂ under 2, or under 5 if that zero is sharp. The strongest peak of energy loss can lie far higher. Over 8 eV ε₁ often grazes zero, so the plasmon can be many eV wide, and another zero could have counted. Its energy hasn't been tested against measurement."], "structure": {"cell": {"a": 3.18, "c": 10.176}, "sites": [["Ca", "1a", 0, 0, 0], ["Ta", "2g", 0, 0, 0.3382], ["Ru", "1d", 0.5, 0.5, 0.5], ["Ru", "2h", 0.5, 0.5, 0.2066]], "relaxed_in": "r²SCAN", "starting_structure": "a calculated one from the Alexandria database"}, "values": {"unscreened_plasma_energy_of_free_electrons_eV": 2.3, "polarisation_of_plasmon_and_onset": "none, as they are those of the mean ε", "lowest_plasmon_eV": 13.2, "interband_onset_eV": null, "reflectance_percent": {"450 nm": 49, "550 nm": 52, "633 nm": 51, "650 nm": 52}, "permittivity_at_633_nm": {"ε1": 11, "ε2": 23}, "dip_in_reflectance": {"wavelength_nm": 440, "reflectance_percent": 49}, "interband_ε2": {"0.5 eV": 49, "0.75 eV": 39, "1 eV": 37, "1.25 eV": 32, "1.5 eV": 27, "2 eV": 23, "3 eV": 22, "5 eV": 13}, "colour_CIELAB": {"L*": 77, "a*": -2, "b*": 1, "C*": 2}, "sunlight_absorbed_by_an_opaque_piece_percent": 45, "daylight_through_a_10_nm_film_percent": 17, "width_of_hyperbolic_range_eV": 0.0, "absorption_of_a_small_sphere_in_water_um2_per_um3": {"400 to 700 nm": 9.8, "700 to 1350 nm": 3.8}, "mean_interband_ε2_from_800_to_2500_nm": 36}, "ground_state": {"method": "r²SCAN", "program": "dft", "energy_above_hull_meV_per_atom": 0, "magnetic_order": "none"}, "notes_on_the_results": {"notes": ["The mean ε₁ first rises through zero at 0.32 eV, but with an ε₂ of 80 that is too damped to count as a plasmon. The lowest zero that is sharp, or has little loss, is the plasmon at 13.20 eV.", "The mean ε₂ of the transitions between bands is already over 1 at 0.3 eV, the lowest energy that is looked at, so no onset is given. A clear window, in which it stays under 1 just above the plasmon, is looked for only where the plasmon lies under 5 eV.", "At 633 nm, depending on the polarisation, it reflects 54% across c and 46% along c, a contrast of 8 points.", "The absorption of a small sphere of it in water has no strong, clear peak between 0.5 and 5 eV, but rises to 42 μm² per μm³ by 5 eV. The sphere's plasmon needs ε₁ near −3.5 and a small ε₂.", "From 1.49 eV to 1.94 eV, ε₁ is negative for one polarisation and positive for another, and that is the widest of several such stretches. But to count as hyperbolic it has to be larger in size than ε₂ in both, and no such range is 0.05 eV wide. Within that stretch it comes nearest at 1.76 eV, where ε is 15 + 28i across c and −3.8 + 20i along c."]}, "run_times": {"this_property": ["r²SCAN single point with independent-particle optics (6 atoms, 588 k-points, 147-point k-mesh for the optics, 105 bands, k·p interpolation between the k-points): 49 s on 4 vCPUs (AMD EPYC)."]}}